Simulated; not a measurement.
{"formula": "CeIr2B2", "space_group": "Fddd", "property": "vacancy", "of": {"defect": "Ce vacancy", "charge": 0}, "method": {"name": "r²SCAN supercell, relaxed in a fixed cell", "program": "dft", "known_error": "In 25 pure metals the vacancy's energy was 0.3 eV from the measured one on average and up to 1.1 eV off; no alloy or metallic compound was checked, and of magnetic compounds only two oxides, whose O vacancies were 0.3 and 0.9 eV too high."}, "notes": ["It is in a ferromagnetic supercell of 60 atoms that repeats every 9.4 Å.", "Without a U, a semilocal functional misjudges the 4f shell of Ce. So a vacancy that changes the number of 4f electrons may be 1 eV or more off, and in an oxide one that adds to them is probably too cheap.", "In the compound the chemical potential of Ce is at most its element's, and wherever it is lower, the vacancy costs less by as much.", "The values leave out spin–orbit coupling.", "The remaining notes are on the crystal's structure and ground state.", "r²SCAN leaves the 4f electron of trivalent Ce at the Fermi level, which can make an insulator a metal. A partly filled 4f shell has several states in r²SCAN, and a calculation can end in one that is up to 0.1 eV per atom above the lowest.", "r²SCAN can give a metal moments that are too large, or that the real one lacks, and can choose the wrong order."], "caution": "Some of these results are doubtful; see the notes after them.", "structure": {"origin_choice": 2, "cell": {"a": 6.041, "b": 9.397, "c": 10.608}, "sites": [["Ce", "8a", 0.125, 0.125, 0.125], ["Ir", "16g", 0.125, 0.125, 0.4947], ["B", "16f", 0.125, 0.4466, 0.125]], "relaxed_in": "r²SCAN", "starting_structure": "a measured one from the Crystallography Open Database"}, "values": {"formation_energy_with_its_atom_put_in_its_element_eV": 3.26, "the_same_with_no_atom_moved_eV": 3.55, "element_as": "fcc Ce (space group Fm-3m)", "change_of_net_moment_muB": -1.4}, "ground_state": {"method": "r²SCAN", "program": "dft", "energy_above_hull_meV_per_atom": 0, "magnetic_order": "ferromagnetic", "kind_of_order_is_decided_in_this_method": false}, "notes_on_the_results": {"notes": ["Those differ slightly, which adds to the error of any difference between the runs, and can by itself fail a check.", "Relaxing moves the nearest atoms: 10 B by 0.01 Å inwards on average; 8 Ir by 0.01 Å inwards.", "A learned potential (PET-OMat) gave DFT its first guess, and found no other low minimum by pushing the atoms around this vacancy.", "The remaining notes are on the crystal's structure and ground state.", "The magnetic order is undecided, since the lowest states are too close to rank with confidence."]}, "run_times": {"this_property": ["The learned potential PET-OMat, relaxations of a supercell with a vacancy (59 atoms, 1 defect position): 30 s on 16 vCPUs (AMD EPYC).", "r²SCAN relaxation in a fixed cell, with its SCF unconverged (59 atoms, 16 k-points, spin-polarised): 9.9 min on 16 vCPUs (AMD EPYC).", "r²SCAN relaxation in a fixed cell (59 atoms, 16 k-points, spin-polarised, 6 steps): 1.8 h on 16 vCPUs (AMD EPYC).", "r²SCAN single point (10 atoms, 1,080 k-points, spin-polarised): 22 s on 16 vCPUs (AMD EPYC).", "r²SCAN single point (10 atoms, 96 k-points, spin-polarised): 49 s on 4 vCPUs (AMD EPYC).", "r²SCAN single point (59 atoms, 16 k-points, spin-polarised): 58 min on 16 vCPUs (AMD EPYC).", "r²SCAN single point (59 atoms, 180 k-points, spin-polarised): 3.5 h on 32 vCPUs (Intel Xeon).", "r²SCAN single point, with its SCF unconverged (59 atoms, 180 k-points, spin-polarised): 1.8 h on 16 vCPUs (AMD EPYC).", "r²SCAN relaxation in a fixed cell (60 atoms, 16 k-points, spin-polarised, 5 steps): 99 s on 16 vCPUs (AMD EPYC).", "Together these used 188 vCPU-hours.", "Its runs, timed or not, include those on the perfect crystal, but not any shared ones behind its element's energy."]}}